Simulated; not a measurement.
{"formula": "KSr2YI8", "space_group": "P2/m", "property": "relaxed structure and formation energy", "method": {"name": "r²SCAN+rVV10", "program": "our DFT code"}, "notes": ["A learned potential took the relaxation's first steps, and DFT finished it. No distortion of lower symmetry was looked for, except any that an order of spins or orbitals brings, so the crystal may be unstable against one.", "The values with spin–orbit coupling rest on a further run, with no atom moved. All the others leave it out. In our tests on six compounds, our DFT code and VASP differed by 0.01 eV per atom on average in the coupling's effect on the formation energy.", "The hull is built from a list of measured and predicted phases of these elements, in the same method. Most of those were relaxed by a learned potential and then loosely by DFT, which in a few left the potential's cell as it was.", "In our tests the cohesive energies of 22 transition metals missed by 0.4 eV per atom on average, and a compound carries its elements' errors in proportion.", "A label such as I1 counts that element's sites, in the structure's order.", "Our list of phases has no other structure of this formula, so none was compared.", "The gap of a halide in r²SCAN+rVV10 is typically 25 to 35% too narrow, by our tests.", "With spin–orbit coupling a gap in r²SCAN+rVV10 is usually too narrow, so it needn't be nearer the real one than the gap without."], "structure": {"cell": {"a": 7.227, "b": 9.729, "c": 7.704, "beta": 90.12}, "sites": [["K", "1a", 0, 0, 0], ["Sr", "2l", 0.5, 0.2496, 0.5], ["Y", "1b", 0, 0.5, 0], ["I", "2m", 0.252, 0, 0.6394], ["I", "2n", 0.2357, 0.5, 0.6651], ["I", "4o", 0.2469, 0.2801, 0.1475]], "relaxed_in": "r²SCAN+rVV10", "before_relaxation": {"source": "a calculated one from the Alexandria database", "space_group": "P2/m", "cell": {"a": 7.367, "b": 9.976, "c": 7.813, "beta": 90.21}, "sites": [["K", "1a", 0, 0, 0], ["Sr", "2l", 0.5, 0.2518, 0.5], ["Y", "1b", 0, 0.5, 0], ["I", "2m", 0.2571, 0, 0.6336], ["I", "2n", 0.2451, 0.5, 0.6733], ["I", "4o", 0.2366, 0.2831, 0.1546]]}}, "values": {"formation_energy_eV_per_atom": -1.747, "energy_above_hull_meV_per_atom": 58, "cohesive_energy_eV_per_atom": 3.48, "band_gap_eV": 3.5, "gap_is_direct": false, "least_direct_gap_eV": 3.53, "density_g_per_cm3": 4.04, "volume_Å3_per_atom": 45.13, "magnetic_order": "none", "formation_energy_with_spin_orbit_eV_per_atom": -1.729, "band_gap_with_spin_orbit_eV": 3.21, "least_direct_gap_with_spin_orbit_eV": 3.26, "dimensions_of_bonding": 3, "is_polar": false, "nearest_neighbours_Å": {"Y–I": 3.01, "Sr–I": 3.2, "K–I": 3.33}, "neighbours": {"K": "6 I (2 at 3.33 and 4 at 3.45 Å) [KI₆ octahedron, angles 76 to 104°]", "Sr": "6 I (2 at 3.20, 2 at 3.28 and 2 at 3.35 Å) [SrI₆ octahedron, angles 81 to 96°]", "Y": "6 I (4 at 3.01 and 2 at 3.09 Å) [YI₆ octahedron]", "I1": "2 Sr at 3.20 Å and 1 K at 3.33 Å", "I2": "1 Y at 3.09 Å and 2 Sr at 3.35 Å", "I3": "1 Y at 3.01 Å, 1 Sr at 3.28 Å and 1 K at 3.45 Å"}, "lowest_mixture_of_other_formulas": [{"formula": "KSr2I5", "space_group": "P2_1/c", "share_of_atoms": 0.667, "formation_energy_eV_per_atom": -1.896, "structure_is_from": "the Materials Project"}, {"formula": "YI3", "space_group": "R-3", "share_of_atoms": 0.333, "formation_energy_eV_per_atom": -1.624, "structure_is_from": "the Materials Project"}], "energy_above_that_mixture_meV_per_atom": 58}, "notes_on_the_results": {"notes": ["Through its 6 I, Sr shares edges with 2 Sr, and corners with 4 Y. Through its 6 I, Y shares corners with 8 Sr. That count leaves out K.", "The formation energy is relative to bcc K, fcc Sr (ferromagnetic in r²SCAN+rVV10, unlike the real metal; the moments lower that metal by about 8 meV per Sr atom), hcp Y (ferromagnetic in r²SCAN+rVV10, unlike the real metal; the moments lower that metal by about 40 meV per Y atom) and solid I₂.", "No moments survive from a start with parallel spins.", "The band gap is indirect, from Γ to the zone-boundary point k = (0.5, 0, −0.5). The least direct gap lies at Γ. Here k is in the reciprocal axes of the conventional cell."], "on_the_method": {"known_error": "On compounds with a large volume per atom in our tests, it missed measured formation enthalpies by 0.06 eV per atom and volumes by 1.7% on average. Its competing phases and elements may have used any of our builds. Put on one zero, their energies agreed within 0.13 meV per atom in nine of ten, but about one magnetic run in fifty ended in another state."}}, "run_times": {"relaxation_and_ground_state": ["The learned potential PET-MAD, first guess at the structure, which DFT may not use (12 atoms): 10 s on 4 vCPUs (AMD EPYC).", "Our DFT code, r²SCAN+rVV10 single point (12 atoms, 3×3×3 k-mesh, spin-polarised): 17 s on 16 vCPUs (Intel Xeon).", "Our DFT code, r²SCAN+rVV10 single point (12 atoms, 12 k-points): 16 s on 4 vCPUs (Intel Xeon).", "Our DFT code, r²SCAN+rVV10 relaxation, 2 runs (12 atoms): 14 s (72 k-points, 2 steps) and 19 s (3×3×3 k-mesh, 6 steps) on 16 vCPUs (Intel Xeon).", "Our DFT code, r²SCAN+rVV10 single point with band energies, 2 runs (12 atoms, 24 k-points): 11 s (bands at 15 k-points) and 16 s (bands at 56 k-points) on 16 vCPUs (Intel Xeon).", "Our DFT code, r²SCAN+rVV10+SOC single point with band energies, 2 runs (12 atoms, 12 k-points): 15 s (bands at 11 k-points) and 24 s (with a search for the band edges over many further k-points) on 16 vCPUs (Intel Xeon).", "Together these used 33 vCPU-minutes."]}}